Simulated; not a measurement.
{"formula": "Al4Sb3As", "space_group": "P-43m", "property": "a dopant's or impurity's charge states, levels and formation energy", "of": {"defect": "interstitial Mg"}, "series": ["Guests between the atoms in Al4Sb3As (P-43m)", "Mg between the atoms in different crystals"], "results": {"r²SCAN+rVV10": {"method": {"name": "r²SCAN+rVV10 supercell at one k-point, searched from several starting structures in PBEsol, corrected for its size, and set against HSE06's band edges, with the energies of the states that are stable or nearly so from a larger supercell of 96 atoms at four k-points", "program": "VASP 6.6.1 for the supercells and the alignment of the band edges, and our DFT code for the host's permittivities, gap in HSE06 and competing phases, with our own scripts for the search, the relaxations and the size correction", "known_error": "As it's run here, against 10 measured levels of interstitials (all in Si or Ge), this method was 0.08 eV off on average, or 7% of the gap (18% at worst), where guessing mid-gap is 27% off. Any that it didn't find in the gap (2) count as at its edge. That passed our mark. The tests of the method as it's run here weren't blind: the calculation, and our rules for which values count, were refined after results on those cases had been seen, though nothing was fitted to them. Formation energies were checked only for 8 interstitial 3d metals in Si, and were 0.43 eV (16%) from measured ones on average, and mostly too low.", "formation_energies": "They are VASP's, all lowered by 0.02 eV, which is our DFT code's difference from it on single points at a charge of +2, each with its own elements. That is because VASP's PAW files here are lighter."}, "values": {"host_band_gap_in_HSE06_eV": 1.42, "stable_charges": [2, 0], "further_charges_may_be_stable": true, "transition_levels": [{"charges": "+2/0", "above_valence_band_eV": 0.95, "below_conduction_band_eV": 0.48}], "formation_energy_with_fermi_level_at_valence_band_top_eV": {"+2": -0.28, "+1": 0.68, "0": 1.62}, "formation_energy_with_fermi_level_in_mid_gap_eV": 1.15, "growth_for_these_energies": {"favours_the_defect": "most", "chemical_potentials_from_elements_at_0_K_eV": {"Mg": -0.5}, "in_equilibrium_with": ["the phases into which the crystal would decompose, in its place", "elemental Al", "solid AlSb from the Materials Project", "solid Mg₃Sb₂ from the Materials Project"]}, "capture_of_a_carrier": {"check_of_the_relaxation_energy": {"method": "r²SCAN+rVV10 in VASP, on its own structures, corrected for each cell's size", "in_the_first_supercell_at_one_k_point_eV": 0.31, "in_96_atoms_with_four_k_points_eV": 0.29}, "charge_before": 0, "captures": "hole", "zero_phonon_line_eV": 0.94, "relaxation_energy_eV": 0.31, "mean_phonon_energy_meV": null, "huang_rhys_factor": null, "classical_barrier_to_nonradiative_capture_eV": null, "emission_peak_if_radiative_eV": 0.63, "emission_width_at_300_K_eV": null}}, "bader_charges": {"method": "Bader's partition of r²SCAN+rVV10's density in our DFT code, on VASP's structures and spins, in units of e. They are usually much smaller than formal charges.", "by_the_cell's_charge": {"+2": {"guest": 1.63, "nearest_neighbours": [{"element": "Al", "count": 4, "mean_charge": 1.83, "in_the_perfect_crystal": 1.91}, {"element": "Sb", "count": 6, "mean_charge": -1.9, "in_the_perfect_crystal": -1.87}]}, "0": {"guest": 1.55, "nearest_neighbours": [{"element": "Al", "count": 1, "mean_charge": 0.71, "in_the_perfect_crystal": 1.91}, {"element": "Sb", "count": 3, "mean_charge": -1.89, "in_the_perfect_crystal": -1.87}, {"element": "As", "count": 1, "mean_charge": -2.11, "in_the_perfect_crystal": -2.03}]}}}, "second_code": {"method": "Our DFT code repeated the stable states in r²SCAN+rVV10 as single points on VASP's structures and spins, with its own PAW files and its own energies of the elements. It then searched each for a lower electronic state, with the spin free and the atoms held. The structures, the band edges, any change in a larger supercell and any hydrogen-like estimate are taken from the first calculation, so those aren't checked.", "levels_above_valence_band": {"(+2/0)": {"VASP_eV": 0.95, "dft_eV": 0.97, "difference_as_percent_of_the_gap": 1.4}}, "formation_energy_from_the_elements_in_mid_gap": {"VASP_eV": 0.67, "dft_eV": 0.65, "difference_as_percent": -3.1}, "search_by_charge": {"+2": "It found no state more than 0.05 eV lower.", "0": "It found no state more than 0.05 eV lower."}}}, "HSE06": {"method": {"name": "HSE06 supercell at one k-point, with the atoms relaxed from where r²SCAN+rVV10 left them after a search in PBEsol, and corrected for its size, with r²SCAN+rVV10's changes of energy in a larger supercell of 96 atoms at four k-points", "program": "Our DFT code, after the semilocal runs in VASP 6.6.1, with our own scripts for the search, the relaxations and the size correction", "known_error": "As it's run here, against 9 measured levels of interstitials (all in Si or Ge), this method was 0.13 eV off on average, or 12% of the gap (28% at worst), where guessing mid-gap is 26% off. Any that it didn't find in the gap (2) count as at its edge. That missed our pass mark, since it lacked over a fifth of the levels. It gave no value for 1 more. The tests of the method as it's run here weren't blind: the calculation, and our rules for which values count, were refined after results on those cases had been seen, though nothing was fitted to them."}, "values": {"host_band_gap_eV": 1.42, "stable_charges": [2, 0], "further_charges_may_be_stable": true, "transition_levels": [{"charges": "+2/0", "above_valence_band_eV": 0.87, "below_conduction_band_eV": 0.56}]}}, "DD-RSH-CAM": {"method": {"name": "DD-RSH-CAM supercell at one k-point, with the atoms relaxed from where r²SCAN+rVV10 left them after a search in PBEsol, and corrected for its size, with r²SCAN+rVV10's changes of energy in a larger supercell of 96 atoms at four k-points", "program": "Our DFT code, after the semilocal runs in VASP 6.6.1, with our own scripts for the search, the relaxations and the size correction", "known_error": "As it's run here, against 9 measured levels of interstitials (all in Si or Ge), this method was 0.23 eV off on average, or 20% of the gap (54% at worst), and mostly too high, where guessing mid-gap is 26% off. Any that it didn't find in the gap (2) count as at its edge. That missed our pass mark, since it lacked over a fifth of the levels. It gave no value for 1 more. The tests of the method as it's run here weren't blind: the calculation, and our rules for which values count, were refined after results on those cases had been seen, though nothing was fitted to them."}, "values": {"host_band_gap_eV": 1.47, "stable_charges": [2, 0], "further_charges_may_be_stable": true, "transition_levels": [{"charges": "+2/0", "above_valence_band_eV": 0.87, "below_conduction_band_eV": 0.6}]}}}, "agreement": "The functionals r²SCAN+rVV10, HSE06 and DD-RSH-CAM agree that this defect can turn positive (a donor level), and that it is stable at a charge of +2 and 0. A level counts here however deep it is, and needn't dope the crystal. Further charges may be stable in each. The one level that can be compared is (+2/0): r²SCAN+rVV10, HSE06 and DD-RSH-CAM put it 67%, 61% and 59% of the way up their gaps, and differ by 8% of the gap. These results aren't independent: the hybrids start from r²SCAN+rVV10's structures and spins, or from each other's, and try no other charge, and r²SCAN+rVV10 takes HSE06's band edges.", "formation_energy_from_the_elements_in_mid_gap": {"about": "The guest comes from its element at 0 K, and any atom that it replaces returns to its own, so no compound limits their chemical potentials. The Fermi level is in the middle of HSE06's gap, and each method has its own lowest charge there. The elements have r²SCAN's structures and magnetic orders in each method, but for weak moments and moves worth under 0.05 eV, and any change that r²SCAN found in a larger supercell is added in each. Unless it's noted otherwise, the r²SCAN and rev-vdW-DF2 values are VASP's, shifted by our DFT code's difference from it on single points in r²SCAN. The HSE06 value comes from the same code and supercells as its levels, with no dispersion forces. The rev-vdW-DF2 value comes from single points in VASP on r²SCAN's structures and spins, at each charge within 0.5 eV of the lowest in r²SCAN. HSE06's and rev-vdW-DF2's formation energies haven't been checked against measurements.", "r²SCAN+rVV10": {"program": "VASP, shifted towards our DFT code", "charge": 2, "energy_eV": 0.65}, "HSE06": {"program": "our DFT code", "charge": 2, "energy_eV": 0.84, "by_charge_with_fermi_level_at_valence_band_top_eV": {"+2": -0.58, "0": 1.15}}, "rev-vdW-DF2": {"program": "VASP, shifted towards our DFT code", "charge": 2, "energy_eV": 0.74}, "agreement": {"on_the_sign": "they agree", "spread_eV": 0.19, "spread_as_percent_of_the_mean_size": 26}}, "explaining_quantities": {"about": "These are for the first supercell, and the charges that came out stable, except those whose energy is only an estimate. Each functional relaxes from the last one's structure, and stops once it's predicted to gain under 8 meV more (16 in r²SCAN, after its first step), so distances may be a few hundredths of an Å off its own minimum, or still the last one's. One k-point can split bonds that should be equal, by as much as 6% for a soft centre in a narrow gap, and so a splitting of that size doesn't show a real distortion. A guest's move off its site may be false too. Orbitals are Kohn–Sham ones at the supercell's one k-point, which misses the band edges, and count from that functional's own valence-band top with no correction for the cell's charge, so they aren't transition levels. The nearest atoms needn't all be bonded.", "host_band_edges_on_r²SCAN+rVV10's_structure_with_the_mean_potentials_aligned": {"r²SCAN+rVV10": {"valence_band_top_eV": 0.0, "conduction_band_bottom_eV": 1.13}, "HSE06": {"valence_band_top_eV": -0.26, "conduction_band_bottom_eV": 1.17}}, "host_static_permittivity_in_r²SCAN_principal_values": [11.3, 11.3, 11.3], "r²SCAN+rVV10": {"moments_and_shares": "within VASP's atomic spheres", "by_charge": {"+2": {"no_atom_moved_in_this_functional": true, "nearest_atoms_Å": {"Al": [2.87, 2.87, 2.88, 2.88], "Sb": [3.0, 3.02, 3.02, 3.02, 3.03, 3.03]}, "largest_move_of_a_host_atom_Å": 0.16, "the_cell's_moment_μB": 0, "highest_filled_orbital": {"eV": -0.59, "percent_on_the_guest": 0}, "lowest_empty_orbital": {"eV": 1.08, "percent_on_the_guest": 17}}, "0": {"nearest_atoms_Å": {"As": [2.51], "Sb": [2.82, 2.83, 2.84], "Al": [2.9]}, "largest_move_of_a_host_atom_Å": 2.58, "the_cell's_moment_μB": 0, "highest_filled_orbital": {"eV": 0.53, "percent_on_the_guest": 3}, "lowest_empty_orbital": {"eV": 1.62, "percent_on_the_guest": 1}}}}, "HSE06": {"moments_and_shares": "Hirshfeld's and Voronoi's, in our DFT code", "by_charge": {"+2": {"no_atom_moved_in_this_functional": true, "nearest_atoms_Å": {"Al": [2.86, 2.87, 2.87, 2.87], "Sb": [3.0, 3.02, 3.02, 3.02, 3.03, 3.03]}, "largest_move_of_a_host_atom_Å": 0.16, "the_cell's_moment_μB": 0, "highest_filled_orbital": {"eV": -0.63, "percent_on_the_guest": 0}, "lowest_empty_orbital": {"eV": 1.38, "percent_on_the_guest": 16}}, "0": {"no_atom_moved_in_this_functional": true, "nearest_atoms_Å": {"As": [2.51], "Sb": [2.82, 2.83, 2.84], "Al": [2.91]}, "largest_move_of_a_host_atom_Å": 2.58, "the_cell's_moment_μB": 0, "highest_filled_orbital": {"eV": 0.55, "percent_on_the_guest": 5}, "lowest_empty_orbital": {"eV": 1.96, "percent_on_the_guest": 2}}}}, "DD-RSH-CAM": {"moments_and_shares": "Hirshfeld's and Voronoi's, in our DFT code", "by_charge": {"+2": {"no_atom_moved_in_this_functional": true, "nearest_atoms_Å": {"Al": [2.86, 2.87, 2.87, 2.88], "Sb": [3.0, 3.02, 3.02, 3.02, 3.03, 3.03]}, "largest_move_of_a_host_atom_Å": 0.16, "the_cell's_moment_μB": 0, "highest_filled_orbital": {"eV": -0.62, "percent_on_the_guest": 0}, "lowest_empty_orbital": {"eV": 1.43, "percent_on_the_guest": 16}}, "0": {"no_atom_moved_in_this_functional": true, "nearest_atoms_Å": {"As": [2.51], "Sb": [2.82, 2.83, 2.84], "Al": [2.91]}, "largest_move_of_a_host_atom_Å": 2.58, "the_cell's_moment_μB": 0, "highest_filled_orbital": {"eV": 0.5, "percent_on_the_guest": 5}, "lowest_empty_orbital": {"eV": 2.0, "percent_on_the_guest": 2}}}}}, "structure": {"host": {"relaxed_in": "r²SCAN+rVV10", "relaxed_by": "our DFT code", "cell": {"a": 6.035}, "sites": [["Al", "4e", 0.2401, 0.2401, 0.2401], ["Sb", "3c", 0, 0.5, 0.5], ["As", "1a", 0, 0, 0]], "starting_structure": "an ordered model of a disordered alloy, made by putting other elements into a structure from the Materials Project or the Crystallography Open Database and relaxing it with the learned potential PET-OMat"}, "defect_in_r²SCAN+rVV10": {"supercell_vectors_Å": [[-6.035, -6.035, 6.035], [-6.035, 6.035, 6.035], [-6.035, 0.0, -12.07]], "the_16_nearest_atoms_from_the_guest_by_charge_Å": {"+2": [["Al", -1.65, 1.67, 1.65], ["Al", 1.66, 1.66, -1.66], ["Al", -1.67, -1.65, -1.67], ["Al", 1.68, -1.65, 1.66], ["Sb", 0.01, -3.0, -0.01], ["Sb", 0.02, 0.02, 3.02], ["Sb", -3.02, 0.02, -0.01], ["Sb", -0.01, 0.02, -3.02], ["Sb", 0.01, 3.03, -0.01], ["Sb", 3.03, 0.01, 0.01], ["Al", -1.56, -1.55, 4.48], ["Al", -1.56, -4.48, 1.56], ["Al", 1.58, -4.48, -1.57], ["Al", -4.48, -1.56, 1.57], ["Al", 1.57, -1.55, -4.48], ["Al", 1.6, 4.46, 1.59]], "0": [["As", -1.45, 1.47, 1.43], ["Sb", 1.81, -1.77, 1.24], ["Sb", 1.78, 1.26, -1.81], ["Sb", -1.26, -1.77, -1.83], ["Al", 1.66, -1.67, -1.7], ["Al", -2.76, -0.15, 2.73], ["Al", 0.14, 2.77, 2.77], ["Al", -2.77, 2.78, -0.15], ["Al", 0.2, -3.28, 2.68], ["Al", -2.72, -3.29, -0.24], ["Al", 3.32, 2.71, -0.21], ["Al", 3.34, -0.18, 2.7], ["Al", 0.18, 2.71, -3.35], ["Al", -2.71, -0.17, -3.35], ["Sb", 1.72, 1.25, 4.26], ["Sb", 1.72, 4.27, 1.24]]}}}, "notes": {"on all the methods": ["Charges from +2 to 0 were calculated, in a supercell of 48 atoms whose images lie 10.5 Å apart. There, at one mean-value k-point, away from Γ, VASP relaxed 91 defect structures with PBEsol, and then, with r²SCAN+rVV10, the best at each charge that the defect held. A relaxation stops, often at its first step in the second functional, once it is predicted to gain under 4 meV more in the first or 8 meV in the second (16 after its first step), and that gain is counted. One that runs out of steps may have up to 50 meV left. The size correction (after Kumagai and Oba) uses a static permittivity of 11.3. Of the structures in PBEsol, 72 began from random places, at charges of +2, +1 and 0. An earlier best structure at each such charge was also relaxed further in PBEsol, towards a tolerance of 0.2 meV. Where PBEsol left other forms near the best there, the lowest few were relaxed in r²SCAN+rVV10 too. Last, two in PBEsol began from the best structure of a nearby charge. That stage, with its finds carried to nearby charges, lowered the first supercell's own state by 0.40 eV at 0.", "No run was made at a negative charge, since the search stops where PBEsol shows no level of the defect's own for more electrons, so such a state isn't ruled out.", "Only its likeliest places and some random ones were calculated, so a lower one may have been missed.", "A guest that takes a host atom's site, and leaves that atom between the others, can count as this defect too, but the search often misses such forms. The values aren't compared with those of the two as separate defects, which may cost less.", "At a charge of 0 it has in effect taken one Al's site in the first supercell, so the atom without a site is the host's.", "Only the nearest neighbours are listed, so longer bonds may be left out.", "Every value leaves out spin–orbit coupling, which in r²SCAN+rVV10 narrows the host's gap by 0.18 eV (16%).", "The host was relaxed with its symmetry kept. On a coarser k-mesh that both codes took, VASP's gap with the supercell's PAW files differs from our DFT code's in HSE06 by +0.018 eV (+1.3%), and in DD-RSH-CAM by +0.088 eV (+6.0%). The conduction-band bottom is set by our DFT code's gap, so depths below it from VASP's cells would change by as much against VASP's own.", "DD-RSH-CAM's share of exact exchange comes from the electronic permittivity in r²SCAN, and wasn't made self-consistent. Fitted to the screening in the random-phase approximation on r²SCAN's bands, its inverse range is 1.16 Å⁻¹.", "The search can still miss a lower structure. In 91 settled defects of a random sample, twelve further random starting structures at each charge that they held lowered the least energy at some Fermi level by over 0.1 eV in 11, in r²SCAN's first supercell. The median of those falls was 0.4 eV (17% of the gap), and the largest 1.9 eV. Counting unstable charges too, 27 of 424 states fell by over 0.1 eV. This record's search had one more round than was tested there, and how often that still misses a structure wasn't measured.", "At a charge of 0, the search's last stage replaced its earlier state, for a gain of under 0.5 eV. That earlier state could still be the lower in a larger supercell or a hybrid.", "To scale any error here, 0.1 eV is 7% of this crystal's gap in HSE06. The tests and other runs of ours that the methods' notes cite mostly used earlier builds of the programs."], "on r²SCAN+rVV10": ["Aligned by the mean electrostatic potential, HSE06's valence-band top lies 0.26 eV below r²SCAN+rVV10's, and its conduction-band bottom 0.04 eV above r²SCAN+rVV10's, whose gap is 1.13 eV with the supercell's settings. Unless it is said below, a deep level stays put while those edges move, so its depth changes by that edge's shift.", "With r²SCAN+rVV10, VASP also relaxed the states that are stable or nearly so in a larger supercell, of 96 atoms whose images lie 14.8 Å apart, and corrected them likewise. That changed their energies by −0.03 eV at +2, −0.03 eV at +1 and −0.09 eV at 0. In that cell they and the perfect crystal were last relaxed with four k-points in place of one, which by itself changed their energies by up to 0.06 eV. The results include those changes, while the structures and the relaxation that follows a capture are the first cell's. Any other charge takes the change of the nearest one that was repeated. Counting from the valence-band top, the first cell alone gave (+2/+1) at 0.95 eV; (+1/0) at 1.00 eV.", "The level (+2/0) takes more than one electron at once, but there the charge +1 lies 0.01 eV higher, so near that a negative U isn't shown.", "At a charge of +2, it has 4 Al at 2.87 Å and 6 Sb at 3.00 to 3.03 Å. At a charge of 0, it has 1 As at 2.51 Å, 3 Sb at 2.83 Å and 1 Al at 2.90 Å, and one Al atom has moved 2.6 Å away from it.", "These energies put the crystal 26 meV per atom above its competing phases of other formulas, which is within the functional's error, so it is taken as level with them, which narrows the chemical potentials' range or fixes them. From its element at 0 K, whatever else that would form, it costs 0.50 eV less.", "At a charge of 0 the defect can capture a hole from the valence-band top, which frees 0.94 eV. The atoms then rearrange, by 20.9 amu^½ Å in mass-weighted distance, and give 0.31 eV to phonons, so the emission peaks at 0.63 eV. An atom moves by 1.5 Å or more, even to the nearest copy of the final structure. Any error in HSE06's gap passes into these energies. So this capture's relaxation probably includes a step from one well to another, which one pair of parabolas doesn't describe, and no phonon energy, Huang–Rhys factor, barrier or width is given. This capture is at the level (+1/0), 0.94 eV above the valence-band top and 0.49 eV below the conduction-band bottom. That isn't among the levels above, since the state at a charge of +1 misses being stable by 0.01 eV where it comes nearest. In that state, with one unpaired electron and 39% of the atoms' spin on one Mg and three Al, it has 4 Al at 2.91 Å and 6 Sb at 2.99 to 3.01 Å. In our tests of an earlier version of this method in GaN, emission peaks were 0.15 to 0.9 eV too low, or 4 to 26% of its gap. The guest has a host atom's site at a charge of 0 but not at +1, so the zero-phonon line and any relaxation energy include that rearrangement, which a capture may not bring about.", "With the Fermi level less than 0.14 eV above the valence-band top its energy is below zero, so it would form until it had pushed the Fermi level back.", "The chemical potentials rest on energies at 0 K in r²SCAN+rVV10, by our DFT code, of the elements, the host and any competing phases, each relaxed within its symmetry and searched for lower magnetic states in small cells. Those phases were picked from lists of known and predicted crystals by earlier calculations and learned potentials' estimates, so one may have been missed. Unmeasured cells that seem to be only the host with a little of the guest weren't counted."], "on HSE06": ["Our DFT code then relaxed the perfect cell and three of the defect's structures in HSE06, on the same lattice but without dispersion forces. The perfect cell's atoms moved by up to 0.01 Å, which gained 0.00 eV, and the defect's structures were given the same moves beforehand. The valence-band top and the gap of 1.42 eV are HSE06's by our DFT code for the crystal's own cell, whose atoms were relaxed likewise, but on a k-mesh and with its symmetry kept. That hardly changed the gap.", "At each structure's end our DFT code searched for a lower electronic state, with the net spin free. The atoms were held in that search, so it can miss a state that is lower only once they have moved. For the states that count it found none more than 0.03 eV lower.", "With r²SCAN+rVV10, VASP also relaxed the states that are stable or nearly so in a larger supercell, of 96 atoms whose images lie 14.8 Å apart, and corrected them likewise. That changed their energies by −0.03 eV at +2, −0.03 eV at +1 and −0.09 eV at 0. In that cell they and the perfect crystal were last relaxed with four k-points in place of one, which by itself changed their energies by up to 0.06 eV. HSE06 wasn't run in that cell, and its energies at those charges are given the same changes. Any other charge takes the change of the nearest one that was repeated.", "As the Fermi level rises through the gap, the defect's charge goes from +2 to 0. (+2/0) lies 0.87 eV above the valence-band top and 0.56 eV below the conduction-band bottom. It takes more than one electron at once, but there the charge +1 lies 0.03 eV higher, so near that a negative U isn't shown. No negative state was found to be stable in the gap.", "Counting from the valence-band top, the study from r²SCAN+rVV10's energies, in the same gap, has (+2/0) at 0.95 eV.", "At a charge of +2, it has 4 Al at 2.87 Å and 6 Sb at 3.00 to 3.03 Å. At a charge of 0, it has 1 As at 2.51 Å, 3 Sb at 2.83 Å and 1 Al at 2.91 Å, and one Al atom has moved 2.6 Å away from it.", "The defect's own relaxation in HSE06 gained 0.00 eV at +2, 0.00 eV at +1 and 0.00 eV at 0.", "The following capture's numbers are only for information, and aren't settled, since one of its two states isn't counted as stable. At a charge of 0 the defect can capture a hole from the valence-band top, which frees 0.83 eV. The atoms then rearrange, by 20.9 amu^½ Å in mass-weighted distance, and give 0.36 eV to phonons, so the emission peaks at 0.48 eV. An atom moves by 1.5 Å or more, even to the nearest copy of the final structure. Any error in HSE06's gap passes into these energies. So this capture's relaxation probably includes a step from one well to another, which one pair of parabolas doesn't describe, and no phonon energy, Huang–Rhys factor, barrier or width is given. This capture is at the level (+1/0), 0.83 eV above the valence-band top and 0.59 eV below the conduction-band bottom. That isn't among the levels above, since the state at a charge of +1 misses being stable by 0.03 eV where it comes nearest. In that state, with one unpaired electron and 39% of the atoms' spin on one Mg and four Al, it has 4 Al at 2.90 Å and 6 Sb at 2.99 to 3.01 Å. The guest has a host atom's site at a charge of 0 but not at +1, so the zero-phonon line and any relaxation energy include that rearrangement, which a capture may not bring about."], "on DD-RSH-CAM": ["Our DFT code then relaxed the perfect cell and three of the defect's structures in DD-RSH-CAM, on the same lattice but without dispersion forces. The perfect cell's atoms hardly moved. The valence-band top and the gap of 1.47 eV are DD-RSH-CAM's by our DFT code for the crystal's own cell, whose atoms were relaxed likewise, but on a k-mesh and with its symmetry kept. That hardly changed the gap. DD-RSH-CAM's share of exact exchange falls from 100% at short range to 10% at long range, which is the inverse of the crystal's electronic permittivity, and is half way between at 0.4 Å.", "At each structure's end our DFT code searched for a lower electronic state, with the net spin free. The atoms were held in that search, so it can miss a state that is lower only once they have moved. For the states that count it found none more than 0.03 eV lower.", "With r²SCAN+rVV10, VASP also relaxed the states that are stable or nearly so in a larger supercell, of 96 atoms whose images lie 14.8 Å apart, and corrected them likewise. That changed their energies by −0.03 eV at +2, −0.03 eV at +1 and −0.09 eV at 0. In that cell they and the perfect crystal were last relaxed with four k-points in place of one, which by itself changed their energies by up to 0.06 eV. DD-RSH-CAM wasn't run in that cell, and its energies at those charges are given the same changes. Any other charge takes the change of the nearest one that was repeated.", "As the Fermi level rises through the gap, the defect's charge goes from +2 to 0. (+2/0) lies 0.87 eV above the valence-band top and 0.60 eV below the conduction-band bottom. It takes more than one electron at once, but there the charge +1 lies 0.01 eV higher, so near that a negative U isn't shown. No negative state was found to be stable in the gap.", "Counting from the valence-band top, the study from r²SCAN+rVV10's energies, in HSE06's gap of 1.4 eV, has (+2/0) at 0.95 eV. That puts (+2/0) 0.48 eV below HSE06's conduction-band bottom.", "At a charge of +2, it has 4 Al at 2.87 Å and 6 Sb at 3.00 to 3.03 Å. At a charge of 0, it has 1 As at 2.51 Å, 3 Sb at 2.83 Å and 1 Al at 2.91 Å, and one Al atom has moved 2.6 Å away from it.", "The defect's own relaxation in DD-RSH-CAM gained 0.00 eV at +2, 0.00 eV at +1 and 0.00 eV at 0.", "The following capture's numbers are only for information, and aren't settled, since one of its two states isn't counted as stable. At a charge of 0 the defect can capture a hole from the valence-band top, which frees 0.86 eV. The atoms then rearrange, by 20.9 amu^½ Å in mass-weighted distance, and give 0.37 eV to phonons, so the emission peaks at 0.48 eV. An atom moves by 1.5 Å or more, even to the nearest copy of the final structure. Any error in DD-RSH-CAM's gap passes into these energies. So this capture's relaxation probably includes a step from one well to another, which one pair of parabolas doesn't describe, and no phonon energy, Huang–Rhys factor, barrier or width is given. This capture is at the level (+1/0), 0.86 eV above the valence-band top and 0.62 eV below the conduction-band bottom. That isn't among the levels above, since the state at a charge of +1 misses being stable by 0.01 eV where it comes nearest. In that state, with one unpaired electron and 38% of the atoms' spin on one Mg and four Al, it has 4 Al at 2.90 Å and 6 Sb at 2.99 to 3.01 Å. The guest has a host atom's site at a charge of 0 but not at +1, so the zero-phonon line and any relaxation energy include that rearrangement, which a capture may not bring about."]}, "run_times": ["HSE06 single point, with a search for lower states, in our DFT code, 2 runs (48 to 49 atoms): 87 to 188 s each on 8 vCPUs (AMD EPYC, Intel Xeon).", "HSE06 relaxation, with a search for lower states, in our DFT code (48 atoms): 15 s on one H200.", "HSE06 band edges of the host in our DFT code (8 atoms): 7 s on 16 vCPUs (AMD EPYC).", "HSE06 relaxation of the host's own cell in our DFT code (8 atoms): 12 s on 8 vCPUs (Intel Xeon).", "HSE06 band edges of the host in our DFT code (8 atoms): 7 s on 8 vCPUs (AMD EPYC).", "HSE06 relaxation, with a search for lower states, in our DFT code, 4 runs (49 atoms): 121 to 578 s each on 8 vCPUs (AMD EPYC, Intel Xeon).", "DD-RSH-CAM single point, with a search for lower states, in our DFT code, 2 runs (48 to 49 atoms): 124 to 143 s each on 8 vCPUs (AMD EPYC).", "DD-RSH-CAM relaxation, with a search for lower states, in our DFT code, 5 runs (48 to 49 atoms): 78 to 785 s each on 8 vCPUs (AMD EPYC, Intel Xeon).", "DD-RSH-CAM band edges of the host in our DFT code (8 atoms): 8 s on 16 vCPUs (AMD EPYC).", "DD-RSH-CAM relaxation of the host's own cell in our DFT code (8 atoms): 22 s on 8 vCPUs (Intel Xeon).", "DD-RSH-CAM band edges of the host in our DFT code (8 atoms): 44 s on 8 vCPUs (Intel Xeon).", "HSE06 single point of a reference in our DFT code (2 atoms): 17 s on 8 vCPUs (AMD EPYC).", "r²SCAN+rVV10 single point, with a search for lower states, in our DFT code, 3 runs (48 to 49 atoms): 65 to 113 s each on 8 vCPUs (Intel Xeon).", "r²SCAN+rVV10 single point of a reference in our DFT code (2 atoms): 4 s on 8 vCPUs (AMD EPYC)."]}